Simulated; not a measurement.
{"formula": "CaB3O5(OH)", "space_group": "Pna2_1", "property": "elastic stiffness", "method": {"name": "r²SCAN, from the stresses under strains of about 1% with the atoms relaxed, at 0 K", "program": "dft", "known_error": "In our tests of r²SCAN on semiconductors and insulators without moments, the bulk modulus was typically 6% from the measured one (167 crystals), and the shear modulus 4%, mostly too high (57)."}, "notes": ["The constants are the independent ones, in Voigt's notation, with x along a and y in the plane of a and b.", "The first three moduli are a polycrystal's, as Hill's means of Reuss's and Voigt's bounds, and they give the sound speeds and the Debye temperature. The hydrostatic bulk modulus is a single crystal's, in the limit of zero pressure. The minimum conductivity is Cahill's estimate of what vibrations alone would carry in the same solid fully disordered, at high temperature, and isn't the crystal's.", "An elastically stable crystal can still have unstable vibrations.", "The remaining notes are on the crystal's structure and ground state.", "The gap in r²SCAN is typically 20 to 30% too narrow, by our tests."], "values": {"bulk_modulus_GPa": 105, "shear_modulus_GPa": 54.3, "young_modulus_GPa": 139, "poisson_ratio": 0.28, "elastically_stable": true, "elastic_constants_GPa": {"C11": 197, "C12": 80.1, "C13": 61.4, "C22": 155, "C23": 62.4, "C33": 192, "C44": 57.4, "C55": 47.0, "C66": 57.0}, "density_g_per_cm3": 2.74, "hydrostatic_bulk_modulus_GPa": 105, "bulk_modulus_bounds_GPa": [105, 106], "shear_modulus_bounds_GPa": [53.7, 54.9], "universal_anisotropy_index": 0.13, "bulk_over_shear_modulus": 1.94, "young_moduli_along_x_y_z_GPa": [150, 114, 162], "linear_compressibilities_along_x_y_z_per_TPa": [2.52, 3.9, 3.13], "longitudinal_sound_speed_km_per_s": 8.05, "transverse_sound_speed_km_per_s": 4.45, "mean_sound_speed_km_per_s": 4.96, "debye_temperature_K": 701, "minimum_lattice_thermal_conductivity_W_per_m_K": 2.1}, "measured": ["Measured on CaB3O5(OH) (fabianite, P21/c): density 2.77 g/cm³.", "Measured on CaB3O5(OH) (fabianite, P21/c): density 2.783 g/cm³."], "structure": {"cell": {"a": 13.479, "b": 6.949, "c": 4.387}, "sites": [["Ca", "4a", 0.0949, 0.205, 0], ["H", "4a", 0.0462, 0.483, 0.4731], ["B", "4a", 0.0716, 0.7128, 0.0333], ["B", "4a", 0.1439, 0.8444, 0.5529], ["B", "4a", 0.2309, 0.5946, 0.8373], ["O", "4a", 0.0319, 0.3463, 0.4561], ["O", "4a", 0.0699, 0.7551, 0.3569], ["O", "4a", 0.0966, 0.8801, 0.848], ["O", "4a", 0.1429, 0.5497, 0.9753], ["O", "4a", 0.1774, 0.0278, 0.4202], ["O", "4a", 0.2325, 0.7216, 0.5982]], "relaxed_in": "r²SCAN", "starting_structure": "a calculated one from the Materials Project"}, "ground_state": {"method": "r²SCAN", "program": "dft", "energy_above_hull_meV_per_atom": 0, "magnetic_order": "none"}, "run_times": {"this_property": ["r²SCAN relaxation in a fixed cell for the elastic constants, 6 runs (44 atoms, 60 k-points): from 2.1 min to 11 min (both of those: 6 steps) on 4 vCPUs, summing to 25 min.", "r²SCAN relaxation in a fixed cell for the elastic constants (44 atoms, 60 k-points, 5 steps): 59 s on 16 vCPUs (AMD EPYC).", "Together these used 1.9 vCPU-hours."]}}